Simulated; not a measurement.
{"material": "amorphous SiO₂/largely crystalline HfO₂ with an oxide layer of 75% Lu and 25% Rb", "family": "dipole layers between amorphous silica and largely crystalline hafnia", "design": {"dopant": "Rb", "codopant": "Lu", "share": 75}, "added_cations_1e14_per_cm2": {"Lu": 5.44, "Rb": 1.81}, "method": "Learned potentials made this structure. NEP89 quenched the two films, and PET-MAD relaxed them, and then, with every mass set to 25 u, melted the middle of the stack at 5000 K, held it at 3200 K for 4.5 ps, cooled it to 1400 K in 9 ps and then to 100 K, and relaxed it. r²SCAN at 500 eV (PAW, Γ point, dipole correction) then relaxed it for up to 12 steps, towards 0.12 eV/Å. Atoms tagged 0 stayed where the potentials put them, and those tagged 2 moved as one body. The undoped stacks' and crystalline oxides' values were calculated beforehand in the DFT code, with the same PAW files. A threshold shift is the vacuum step of a blank, which is the same stack with a layer of HfO₂, less this stack's.", "check_against_measurements": "This method missed its check: for six elements, differences between mean shifts were 0.32 V off, where 0.25 was allowed and predicting no change gives 0.44. That supports a large change's direction, and not its size. The other quantities are unchecked. No measured shift was compared for Lu. No measured shift was compared for Rb.", "limits": "There is no silicon channel, gate metal or fixed charge, and the layer was put at the interface by hand. The potentials have no explicit long-range electrostatics. PET-MAD's energies favour large dipoles more than r²SCAN's do, so it probably exaggerates differences between layers. The slab's free faces can set its gap. The melt's height is fixed by an assumed volume for each oxide, which the added thickness mostly repeats.", "note": "This is one small glass. Its step scatters from glass to glass by 0.6 to 1.2 V, depending on the layer, so only the mean of many is a prediction. A state's shares are as the DFT code divides it among the atoms, and another division would give other shares.", "zero_of_the_shifts": "The blank only adds HfO₂ to HfO₂, which should shift nothing, yet its vacuum step lies 0.26 ± 0.05 V from that of the stack with no layer, for an unknown cause. So the zero of these shifts is unsure by about that much, and those from the blank were mostly more negative than the measured ones.", "threshold_shift_of_all_cells_V": {"mean": -0.663, "standard_error": 0.092, "cells": 127, "mean_from_the_stack_with_no_layer": -0.401}, "r2SCAN": {"vacuum_step_hafnia_less_silica_eV": -0.031, "slab_gap_eV": 4.2, "highest_filled_state_shares": {"Si": 0.0, "O": 0.95, "Hf": 0.04, "Lu": 0.0, "Rb": 0.0}, "lowest_empty_state_shares": {"Si": 0.16, "O": 0.58, "Hf": 0.23, "Lu": 0.02, "Rb": 0.02}, "threshold_shift_V": -1.944, "largest_force_left_eV_per_angstrom": 0.07, "dopants": {"Lu": {"effective_coordination_number": 4.9, "oxygen_bond_angstrom": 2.193, "share_of_its_oxygens_on_Si": 0.43, "share_of_its_oxygens_on_Hf": 0.52}, "Rb": {"effective_coordination_number": 8.11, "oxygen_bond_angstrom": 3.141, "share_of_its_oxygens_on_Si": 0.71, "share_of_its_oxygens_on_Hf": 0.35}}, "Si_O_Si_bridges": 43, "oxygens_on_one_Si": 10, "O_O_bonds": 0}, "structure_from_the_learned_potentials": {"cell_angstrom": [10.5, 10.5, 29.0], "elements": "Si Si O O O Si O Si Si O O Si O O Si O O O O O O Si O O Si Si Si Si O O O Si O O O O Si O Si O O O O O Si O O O Si O O Si O Si O O Si O O O Si O Si O O O O O Si O Si O O O O Hf O Hf O Hf O O Hf O Hf Hf O O Hf O O O Hf O Hf O Hf O O O Hf O Hf O Hf Hf O Hf O O O O O O O O O O O O Hf O O O O Hf Hf O O Hf O O O Hf Hf Hf O Hf O O Hf O O O Lu O O Lu O O Lu O Rb Lu Lu O O O Rb O O Lu", "tags": "011011000100011110110110101111011001110111111100100100111010000011000100212111112222122221121212211111221112212111212121221212121222212221112211111111111111111111", "positions_angstrom": [[5.265, 9.789, 6.128], [7.348, 5.92, 9.104], [3.348, 5.666, 12.502], [4.364, 3.748, 6.533], [8.342, 5.336, 10.232], [2.603, 4.542, 13.452], [2.082, 4.79, 7.183], [4.171, 7.804, 8.141], [0.012, 1.104, 6.855], [5.428, 9.742, 10.432], [4.382, 6.175, 7.861], [0.307, 8.926, 5.863], [2.952, 1.602, 7.338], [9.756, 2.44, 13.552], [9.618, 7.499, 11.218], [8.245, 4.394, 12.985], [5.155, 6.611, 14.248], [5.263, 8.869, 7.505], [10.079, 3.481, 11.058], [8.238, 7.552, 12.041], [6.665, 4.502, 8.654], [5.36, 8.114, 10.492], [1.775, 2.919, 9.081], [0.81, 10.486, 5.966], [9.952, 1.1, 14.565], [8.231, 9.89, 6.1], [0.092, 8.761, 13.755], [4.847, 6.253, 12.719], [3.276, 3.132, 12.958], [3.195, 9.707, 11.998], [0.596, 0.721, 8.353], [6.942, 4.035, 12.182], [0.973, 4.25, 13.17], [3.448, 6.298, 5.492], [4.139, 8.991, 5.202], [5.844, 3.117, 12.991], [3.981, 0.002, 10.883], [6.065, 5.414, 12.024], [2.056, 1.378, 8.671], [5.167, 7.703, 12.028], [9.358, 8.229, 9.719], [0.919, 1.307, 15.196], [6.423, 7.156, 9.68], [1.272, 1.688, 12.017], [9.89, 4.831, 10.18], [4.605, 1.308, 11.605], [1.498, 8.148, 5.072], [10.365, 4.466, 8.66], [0.35, 2.898, 12.365], [6.758, 9.815, 5.442], [2.825, 8.132, 7.283], [5.878, 3.416, 9.596], [8.307, 6.558, 7.953], [2.994, 7.885, 5.675], [3.948, 7.887, 9.712], [2.983, 0.484, 9.661], [4.548, 2.831, 12.024], [8.932, 0.849, 6.492], [0.156, 8.281, 12.19], [9.318, 9.075, 5.174], [3.603, 5.219, 6.753], [0.397, 2.699, 6.744], [4.455, 2.186, 7.139], [5.073, 0.924, 6.302], [4.602, 3.693, 10.607], [0.033, 6.148, 10.868], [5.297, 2.321, 8.538], [10.45, 8.149, 7.282], [1.056, 3.74, 7.853], [8.104, 5.974, 15.184], [9.045, 8.014, 8.111], [8.076, 9.159, 7.533], [2.127, 5.715, 23.868], [1.612, 8.771, 14.299], [9.122, 5.715, 23.865], [9.273, 7.042, 16.652], [8.7, 0.703, 15.412], [4.217, 6.174, 19.864], [0.312, 7.343, 18.013], [2.008, 8.507, 18.274], [9.116, 2.905, 23.924], [2.121, 0.464, 23.874], [0.374, 1.756, 23.502], [0.377, 0.503, 21.918], [7.554, 8.767, 19.476], [9.129, 9.594, 22.405], [9.127, 0.466, 23.876], [0.373, 3.229, 22.116], [3.874, 7.004, 23.5], [6.109, 8.958, 15.078], [3.433, 0.098, 15.163], [5.624, 8.154, 23.927], [7.442, 5.508, 19.72], [5.62, 0.464, 23.861], [9.407, 3.666, 18.098], [7.382, 0.497, 21.918], [2.125, 4.342, 22.397], [8.511, 5.633, 17.864], [3.839, 5.103, 18.257], [7.407, 3.591, 18.698], [6.54, 1.821, 18.698], [0.829, 10.142, 17.895], [9.12, 4.34, 22.398], [7.36, 5.751, 21.918], [0.245, 6.086, 19.784], [3.831, 0.156, 19.819], [0.626, 4.715, 18.322], [5.617, 4.344, 22.401], [2.127, 2.906, 23.925], [6.111, 1.603, 16.881], [2.124, 8.157, 23.926], [9.214, 3.378, 16.14], [2.118, 1.544, 19.507], [5.571, 9.666, 20.246], [7.379, 8.475, 22.115], [2.088, 9.603, 20.244], [5.62, 5.712, 23.879], [9.287, 4.579, 20.241], [3.862, 0.495, 21.913], [2.189, 4.523, 20.359], [5.625, 9.586, 22.397], [5.617, 2.905, 23.925], [2.55, 3.045, 17.2], [3.876, 8.471, 22.108], [7.989, 8.392, 17.475], [3.869, 1.755, 23.494], [3.056, 3.287, 19.072], [3.872, 3.219, 22.1], [6.062, 7.086, 19.463], [7.374, 7.004, 23.502], [0.377, 8.475, 22.105], [0.379, 5.752, 21.913], [7.367, 3.225, 22.106], [0.282, 0.455, 19.687], [0.377, 7.008, 23.496], [2.126, 9.592, 22.399], [3.879, 5.748, 21.916], [9.46, 4.56, 14.646], [9.751, 1.914, 18.928], [3.538, 9.934, 17.98], [7.37, 1.758, 23.496], [9.13, 8.154, 23.928], [2.294, 7.025, 19.662], [8.814, 7.107, 19.97], [2.148, 0.289, 13.46], [0.196, 5.774, 15.655], [4.664, 1.996, 19.389], [2.091, 5.426, 16.772], [9.411, 8.202, 14.735], [9.236, 9.706, 20.263], [7.266, 7.52, 13.95], [5.557, 4.67, 20.317], [5.688, 4.2, 15.887], [7.164, 10.269, 16.378], [3.932, 8.535, 15.136], [10.254, 10.378, 13.472], [2.924, 7.526, 16.758], [2.895, 4.848, 14.958], [8.757, 0.488, 10.707], [7.39, 0.07, 18.552], [7.034, 3.118, 10.759], [2.304, 0.969, 16.764]]}, "structure_after_r2SCAN": {"cell_angstrom": [10.5, 10.5, 29.0], "elements": "Si Si O O O Si O Si Si O O Si O O Si O O O O O O Si O O Si Si Si Si O O O Si O O O O Si O Si O O O O O Si O O O Si O O Si O Si O O Si O O O Si O Si O O O O O Si O Si O O O O Hf O Hf O Hf O O Hf O Hf Hf O O Hf O O O Hf O Hf O Hf O O O Hf O Hf O Hf Hf O Hf O O O O O O O O O O O O Hf O O O O Hf Hf O O Hf O O O Hf Hf Hf O Hf O O Hf O O O Lu O O Lu O O Lu O Rb Lu Lu O O O Rb O O Lu", "tags": "011011000100011110110110101111011001110111111100100100111010000011000100212111112222122221121212211111221112212111212121221212121222212221112211111111111111111111", "positions_angstrom": [[5.265, 9.789, 6.128], [7.37, 5.906, 9.112], [3.529, 5.655, 12.423], [4.364, 3.748, 6.533], [8.38, 5.318, 10.228], [2.778, 4.563, 13.396], [2.082, 4.79, 7.183], [4.171, 7.804, 8.141], [0.012, 1.104, 6.855], [5.466, 9.745, 10.349], [4.382, 6.175, 7.861], [0.307, 8.926, 5.863], [2.952, 1.602, 7.338], [9.984, 2.479, 13.518], [9.707, 7.528, 11.183], [8.357, 4.356, 12.976], [5.382, 6.578, 14.185], [5.263, 8.869, 7.505], [10.177, 3.509, 11.052], [8.347, 7.516, 12.021], [6.665, 4.502, 8.654], [5.403, 8.122, 10.458], [1.783, 2.919, 9.072], [0.81, 10.486, 5.966], [10.184, 1.152, 14.534], [8.231, 9.89, 6.1], [0.279, 8.807, 13.686], [5.029, 6.236, 12.664], [3.413, 3.112, 12.982], [3.249, 9.648, 11.907], [0.596, 0.721, 8.353], [7.075, 3.997, 12.143], [1.16, 4.305, 13.071], [3.448, 6.298, 5.492], [4.139, 8.991, 5.202], [5.981, 3.07, 12.954], [4.03, -0.014, 10.826], [6.195, 5.369, 11.929], [2.056, 1.378, 8.671], [5.278, 7.704, 11.993], [9.391, 8.25, 9.698], [1.148, 1.339, 15.176], [6.457, 7.157, 9.653], [1.437, 1.726, 11.917], [9.933, 4.847, 10.181], [4.641, 1.258, 11.623], [1.498, 8.148, 5.072], [10.365, 4.466, 8.66], [0.535, 2.94, 12.308], [6.758, 9.815, 5.442], [2.825, 8.132, 7.283], [5.933, 3.386, 9.597], [8.307, 6.558, 7.953], [2.994, 7.885, 5.675], [3.973, 7.873, 9.712], [3.019, 0.49, 9.625], [4.66, 2.787, 12.027], [8.932, 0.849, 6.492], [0.249, 8.348, 12.11], [9.318, 9.075, 5.174], [3.603, 5.219, 6.753], [0.397, 2.699, 6.744], [4.455, 2.186, 7.139], [5.073, 0.924, 6.302], [4.672, 3.646, 10.616], [0.096, 6.172, 10.82], [5.297, 2.321, 8.538], [10.45, 8.149, 7.282], [1.056, 3.74, 7.853], [8.344, 5.97, 15.176], [9.045, 8.014, 8.111], [8.076, 9.159, 7.533], [2.556, 5.735, 23.75], [1.798, 8.794, 14.21], [9.552, 5.735, 23.747], [9.585, 7.06, 16.586], [8.893, 0.757, 15.318], [4.588, 6.168, 19.746], [0.678, 7.364, 17.886], [2.374, 8.535, 18.178], [9.545, 2.926, 23.806], [2.55, 0.485, 23.756], [0.803, 1.777, 23.384], [0.806, 0.523, 21.801], [7.947, 8.795, 19.398], [9.558, 9.614, 22.287], [9.556, 0.486, 23.758], [0.802, 3.25, 21.998], [4.304, 7.025, 23.383], [6.34, 8.966, 15.032], [3.676, 0.118, 15.042], [6.053, 8.175, 23.81], [7.813, 5.525, 19.624], [6.049, 0.485, 23.743], [9.788, 3.684, 18.04], [7.811, 0.518, 21.8], [2.554, 4.363, 22.279], [8.881, 5.644, 17.797], [4.222, 5.134, 18.107], [7.807, 3.574, 18.647], [6.966, 1.802, 18.705], [1.183, 10.152, 17.805], [9.549, 4.36, 22.281], [7.79, 5.771, 21.8], [0.597, 6.143, 19.688], [4.23, 0.186, 19.697], [0.994, 4.746, 18.255], [6.046, 4.365, 22.283], [2.556, 2.927, 23.807], [6.424, 1.584, 16.912], [2.554, 8.177, 23.809], [9.541, 3.382, 16.085], [2.536, 1.555, 19.34], [6.0, 9.731, 20.111], [7.808, 8.496, 21.998], [2.496, 9.631, 20.13], [6.049, 5.733, 23.761], [9.678, 4.612, 20.138], [4.292, 0.516, 21.795], [2.693, 4.538, 20.237], [6.054, 9.606, 22.28], [6.046, 2.925, 23.807], [2.946, 3.06, 17.076], [4.305, 8.492, 21.99], [8.284, 8.391, 17.382], [4.298, 1.776, 23.376], [3.503, 3.3, 18.938], [4.301, 3.239, 21.982], [6.433, 7.101, 19.372], [7.803, 7.024, 23.385], [0.806, 8.496, 21.988], [0.808, 5.772, 21.796], [7.796, 3.245, 21.988], [0.687, 0.476, 19.6], [0.806, 7.029, 23.378], [2.555, 9.613, 22.281], [4.308, 5.768, 21.799], [9.681, 4.576, 14.6], [10.169, 1.943, 18.855], [3.921, 9.936, 17.862], [7.799, 1.779, 23.379], [9.559, 8.175, 23.81], [2.665, 7.047, 19.546], [9.209, 7.137, 19.864], [2.348, 0.327, 13.399], [0.459, 5.787, 15.548], [5.082, 2.018, 19.348], [2.387, 5.481, 16.712], [9.609, 8.23, 14.662], [9.665, 9.718, 20.158], [7.474, 7.492, 13.965], [5.943, 4.673, 20.189], [5.91, 4.118, 15.827], [7.437, 10.259, 16.342], [4.202, 8.56, 15.038], [10.473, 10.434, 13.428], [3.233, 7.546, 16.642], [3.105, 4.898, 14.88], [9.084, 0.52, 10.826], [7.886, 0.098, 18.472], [7.124, 3.068, 10.712], [2.624, 0.997, 16.696]]}, "run_times": ["melt and quench of 2 cells with the learned potential PET-MAD, 64 runs (162 atoms): 2,003 to 5,338 s each on 4 vCPUs (AMD EPYC, Intel Xeon).", "r²SCAN relaxation, 128 runs (162 atoms): 145 to 901 s each on 16 vCPUs (AMD EPYC, Intel Xeon).", "HSE06 single point, 4 runs (162 atoms): 586 to 920 s each on 16 vCPUs (AMD EPYC, Intel Xeon)."]}